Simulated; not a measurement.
{"formula": "CrFePd6", "space_group": "P4/mmm", "property": "Bader charges", "method": {"name": "r²SCAN, with Bader's analysis of the density", "program": "our DFT code", "known_error": "In our tests on over 100 crystals, our DFT code's and VASP's mean charges of an element differed by 0.01 e in the median, and by about 0.3 e at most, in perchlorates, where our DFT code's match a calculation with all the electrons."}, "notes": ["Sites are numbered by element in the order of the structure's list, and are given only where an element's atoms differ by 0.05 e or more.", "A Bader charge is not an oxidation state: in a salt it's usually smaller, and in an alloy it also counts how the atoms share the space.", "Our own script averages the atoms' charges, and gives any maximum of the density on a bond between two like atoms of a non-metal or metalloid to those atoms.", "Electrons between the atoms, as in an electride, count as an atom's unless the density has a maximum there.", "The remaining notes are on the crystal's structure and ground state.", "r²SCAN puts the magnetic metals Cr, Fe and Co too low in energy beside many of their compounds, so one that has been made can seem unstable, most of all where that element is among its competing phases.", "r²SCAN can give a metal moments that are too large, or that the real one lacks, and can choose the wrong order."], "caution": "The crystal's structure or ground state is in some doubt; see the notes after the results.", "structure": {"cell": {"a": 3.89, "c": 7.722}, "sites": [["Cr", "1a", 0, 0, 0], ["Fe", "1b", 0, 0, 0.5], ["Pd", "1c", 0.5, 0.5, 0], ["Pd", "1d", 0.5, 0.5, 0.5], ["Pd", "4i", 0, 0.5, 0.2551]], "relaxed_in": "r²SCAN", "starting_structure": "a calculated one from the Alexandria database"}, "values": {"mean_charges_e": {"Cr": 1.0, "Fe": 0.86, "Pd": -0.31}, "charges_of_unlike_sites_e": {"Pd1": -0.36, "Pd2": -0.25, "Pd3": -0.31}, "mean_basin_volumes_Å3": {"Cr": 10.8, "Fe": 10.7, "Pd": 15.9}}, "ground_state": {"method": "r²SCAN", "program": "our DFT code", "energy_above_hull_meV_per_atom": 16, "magnetic_order": "antiferromagnetic"}, "notes_on_the_results": {"notes": ["The remaining notes are on the crystal's structure and ground state.", "In its magnetic order, a distortion shifts atoms by up to 0.03 Å, which is averaged out in the structure that is given."]}, "run_times": {"this_property": ["Our DFT code, r²SCAN single point with Bader charges (32 atoms, 196 k-points, spin-polarised): 86 s on 16 vCPUs (AMD EPYC)."]}}